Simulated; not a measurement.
{"formula": "Zr2RuAg", "space_group": "P4/mmm", "property": "plasma frequency and Fermi velocity", "method": {"name": "r²SCAN", "program": "The DFT code and BoltzTraP2 26.3.1", "known_error": "In our tests on 28 metals, its plasma frequencies missed the measured ones by 13% in the median and were mostly too high, most of all in the magnets Fe and FeSn, at 1.7 and 2.6 times the measured."}, "notes": ["BoltzTraP2 interpolated the bands from 1617 irreducible k-points. The sums over the Fermi surface are at 300 K, without spin–orbit coupling. The plasma frequency is Drude's, unscreened. All electrons are taken to have one mean free path λ, which isn't calculated. Correlations that make electrons heavier are left out."], "structure": {"cell": {"a": 3.226, "c": 7.215}, "sites": [["Zr", "2g", 0, 0, 0.2278], ["Ru", "1c", 0.5, 0.5, 0], ["Ag", "1d", 0.5, 0.5, 0.5]], "relaxed_in": "r²SCAN", "starting_structure": "a calculated one from the Alexandria database"}, "values": {"plasma_frequency_eV": 4.49, "rms_fermi_velocity_1e5_m_per_s": 4.16, "resistivity_times_mean_free_path_1e-16_ohm_m2": 10.7, "lowest_plasma_frequency_eV": 3.64, "highest_plasma_frequency_eV": 4.86, "resistivity_times_mean_free_path_along_best_axis_1e-16_ohm_m2": 9.32, "resistivity_times_mean_free_path_along_worst_axis_1e-16_ohm_m2": 15.0}, "ground_state": {"method": "r²SCAN", "program": "dft", "energy_above_hull_meV_per_atom": 100, "magnetic_order": "none"}, "notes_on_the_results": {"notes": ["The plasma frequency is 4.86 eV in the ab plane and 3.64 along c, with a root mean square of 4.49. On their own k-mesh, these sums have 0.84 states per eV and atom at the Fermi level.", "The resistivity times λ is 9.32 × 10⁻¹⁶ Ω m² in the ab plane and 15.0 along c, with a harmonic mean of 10.7."]}, "run_times": {"this_property": ["r²SCAN single point with band energies, 6 runs (4 atoms, 576 k-points): from 9 s to 23 s (both of those: bands at 320 k-points) on 4 vCPUs, summing to 1.8 min.", "r²SCAN single point with band energies (4 atoms, 576 k-points, bands at 1,617 k-points): 18 s on 16 vCPUs (Intel Xeon).", "BoltzTraP2, band interpolation and Boltzmann transport, 4 runs (4 atoms, 3 bands): from 6 s (105 irreducible k-points) to 25 s (1,617 irreducible k-points) on 4 vCPUs (AMD EPYC), summing to 47 s.", "Together these used 15 vCPU-minutes."]}}